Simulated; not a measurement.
{"formula": "Dy", "space_group": "P6_3/mmc", "property": "sound speeds, the Debye temperature, and rough estimates of the thermal conductivity", "method": {"name": "Christoffel's equation for sound, starting from the crystal as relaxed in PBEsol", "program": "dft", "run_in": "PBEsol", "by_quantity": ["Debye temperature, longitudinal speed of sound, transverse speed of sound: PBEsol, from the elastic constants"], "in_general": "The elastic constants, from strained cells in the ground state's own method, give the speeds and the Debye temperature. Cahill's model gives the conductivity of a glass, and Slack's formula a rough one for the crystal, with no scattering calculated and the anharmonicity guessed from Poisson's ratio. In our test on 51 measured crystals, with r²SCAN's elastic constants, Slack's was typically off by a factor of 2.6, either way. The ground state's own program gives the stresses. Our own scripts fit the elastic constants to them, and apply the published formulas.", "caveats": ["Our PAW files hold the 4f electrons of Dy in the core, as those of a trivalent ion, so its 4f moments and levels are left out unless a method treats that shell by name."]}, "structure": {"cell": {"a": 3.54, "c": 5.533}, "sites": [["Dy", "2c", "1/3", "2/3", 0.25]], "relaxed_in": "PBEsol", "starting_structure": "a measured one from the Crystallography Open Database"}, "values": {"longitudinal_sound_speed_of_a_polycrystal_in_km/s": 2.93, "shear_sound_speed_of_a_polycrystal_in_km/s": 1.7, "Debye_mean_of_the_sound_speeds_in_km/s": 1.89, "highest_sound_speed_in_any_direction_in_km/s": 3.15, "lowest_sound_speed_in_any_direction_in_km/s": 1.65, "acoustic_impedance_of_a_polycrystal_in_MRayl": 26.3, "Debye_temperature_from_the_elastic_constants_in_K": 181, "least_lattice_thermal_conductivity_at_300_K_by_Cahill's_model_in_W/(m_K)": 0.36, "lattice_thermal_conductivity_at_300_K_by_Slack's_formula_in_W/(m_K)": null}, "notes_on_the_results": {"notes": ["Sound, from the elastic constants by the DFT code's PBEsol: in a polycrystal 2.93 km/s lengthwise and 1.70 in shear, from a bulk modulus of 42.3 GPa, a shear modulus of 26.1 GPa and a density of 8.99 g/cm³. Its acoustic impedance is 26.3 MRayl.", "The three waves' speeds in km/s are 2.88, 1.72 and 1.65 along a; 3.15, 1.65 and 1.65 along c. Over all directions they range from 1.65 to 3.15.", "Debye temperature: 181 K, from a mean speed of 1.89 km/s, which is over the single crystal's directions and weights the slowest waves most.", "Cahill's model gives 0.36 W/(m K) at 300 K for the conductivity that its lattice would have as a glass, which is roughly the least that it could have.", "In PBEsol it is a metal, whose electrons carry and scatter heat, so Slack's estimate is left out."]}, "run_times": {"this_calculation": ["PBEsol relaxation in a fixed cell for the elastic constants, 2 runs (2 atoms, 7,935 k-points, 1 step): 3 s each on 4 vCPUs (AMD EPYC).", "PBEsol relaxation in a fixed cell for the elastic constants, 2 runs (2 atoms, 7,935 k-points, 3 steps): 13 to 17 s each on 16 vCPUs (AMD EPYC).", "Together these used 8.4 vCPU-minutes."]}}